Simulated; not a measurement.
{"fragment": "RuCl4", "formula": "RuCl4", "covered_by": "H*, 12 in the cell, or 11.8 a nm²", "face": "Ru(0001)", "about": "Part of a network of reactions for the thermal atomic layer deposition of Ru on itself. The slab was cut from the crystal at rev-vdW-DF2's lattice (a = 2.711, c = 4.276 Å), and is 6.4 Å thick, with its lowest 50% of atoms held. In rev-vdW-DF2's tests of this slab with Cl, CO and an adatom, a finer k-mesh than the energies' moved an energy of adsorption by up to 0.01 eV (0.5%), a wider cell (where the site was the same) by 0.01 eV (0.6%), and more held layers by 0.07 eV (3.3%), where the percentages are of those energies' mean size.", "method": "Plane-wave PAW DFT in our DFT code. rev-vdW-DF2 made the structures and vibrations, from starts that learned potentials proposed, and r²SCAN+rVV10, optB88-vdW and RPBE are single points on those structures. optB88-vdW is close kin to rev-vdW-DF2, so their agreement shows little. RPBE has no dispersion, so it binds large fragments too weakly, to the slab and to each other. A star marks what is adsorbed. Energies are electronic, with no zero-point energy unless they say so. PET-MAD ran with D3 dispersion. The slab is Ru64, with its lowest 32 atoms held, in a cell of 1.02 nm² by 22.5 Å, with a dipole correction. Its k-mesh is 2×2 shifted for structures and 3×3 shifted for energies, which are extrapolated from a Gaussian smearing of 0.2 eV. Each energy had a search for lower electronic states. rev-vdW-DF2's also tested for a magnet, and the other methods have spin only where it found one. In a bond or a structure the slab's atoms are marked (s) and the layer's (l), and z is from the slab's highest atom under the layer alone. Atoms count as bonded within 1.22 times the sum of their covalent radii plus 0.1 Å, and hollows of different stacking aren't told apart. Wavenumbers are with the slab held still, so by the reduced mass the stretch of a bond to one of its atoms is too low, by up to about half where that atom is much the lighter. The layer is held still too, so the stretch of a heavy atom's bond to one of its light atoms can be several times too low. The layer's copies are spectators, and whatever the equation names is added to them. Every structure has that same count, which stay whole on the slab but are arranged anew, and its energy is taken against the layer alone, as its own search arranged it, which needn't be the lowest way. What is added can squeeze the spectators into the rest of a small cell, which can cost more than on a wide face at this coverage. Only a metal atom that is added, bare or in a complex, may bond to spectators, and not if one of its ligands is their like. Any other bond to one counts as another species, and so as another step. Whether such a layer would form, or last at a process's temperature, isn't tested here.", "the_layer_alone_in_rev-vdW-DF2": {"copies_by_their_bonds": {"H to 3 Ru": 12}}, "known_errors": ["Against 9 binding energies of H, O and small molecules on Ru, Rh and Ir, derived from measurements, the mean absolute error was 0.33 eV (29% of the mean size) in rev-vdW-DF2, 0.49 (43%) in r²SCAN+rVV10, 0.33 (29%) in optB88-vdW and 0.29 (25%) in RPBE. In rev-vdW-DF2, all of them were too strong. RPBE's error is mostly that of NH₃ and two alkanes, which it binds too weakly or not at all. In rev-vdW-DF2, 7 differences between them of over 0.2 eV (0.61 on average) were 25% off, and 100% had the right sign. So rev-vdW-DF2 missed our pass mark (0.2 eV and 25%, with differences under 50% off and 85% right in sign). Trends between faces are barely tested. No measured case had a halogen, a precursor or a large ligand, or was on Mo or a compound.", "In all 26 whole reactions that were checked against tabulated enthalpies (of metal halides, carbonyls and RuO₄), all four methods put the way from the gaseous precursor to the film too far uphill, by a mean 1.6 to 1.9 eV a molecule (47% to 57% of the mean size). Their spread doesn't show this error, and how it's shared among the steps is unknown.", "That check is of clean faces. Among spectators only two values were checked, water's binding among O on Ru and CO's barrier to burning among O on Rh (with 0.44 of a layer, against the measured 0.5), and the mean absolute error was 0.18 eV (20% of the mean size) in rev-vdW-DF2, 0.33 (37%) in r²SCAN+rVV10, 0.18 (21%) in optB88-vdW and 0.27 (30%) in RPBE. These are too few for a pass.", "A lower arrangement may exist. A fragment that is no step's reactant has seldom had such a start.", "Of 161 random states and tops on covered faces, a search twice as long from another seed found one lower by over 0.1 eV for 29 (18%), by 1.12 eV at most, and only a higher one for 25. It found one for 1 of the 2 that had none.", "In 14 random cases with no spin in the narrower cells, VASP's r²SCAN+rVV10 gave the saddles' heights over their two ends within 0.008 eV of this program's on average (1.0% of their mean size), and 0.04 eV at worst."], "search": "The learned potential PET-MAD relaxed 56 starts, and then 32 changes to the lowest. The starts brought the free molecule down onto the layer or into a hole in it, or took its poses from the clean face, so a lower form may lie behind a barrier. Another learned potential relaxed the lowest again. DFT relaxed 2 of the proposed structures.", "reaction": "RuCl4(g) → RuCl4*", "its_energy_eV": {"covered": {"rev-vdW-DF2": -4.01, "r²SCAN+rVV10": -4.45, "optB88-vdW": -3.91, "RPBE": -1.63, "range": "2.82 eV, 81% of their mean size (0.54 eV without RPBE)", "signs": "agree"}, "clean": {"rev-vdW-DF2": -6.16, "r²SCAN+rVV10": -6.74, "optB88-vdW": -6.04, "RPBE": -3.91}}, "rise_from_the_clean_face_eV": {"rev-vdW-DF2": 2.16, "r²SCAN+rVV10": 2.29, "optB88-vdW": 2.13, "RPBE": 2.27, "range": "0.16 eV, 7% of their mean size (0.16 eV without RPBE)", "signs": "agree"}, "entrance": "PET-MAD pressed the molecule through the layer onto the slab and lifted it off in several ways, and DFT relaxed only the highest point of the lowest one or two, with the height of its centre held and springs that keep its bonds from stretching far, which can raise it. A point whose layer then moved by over 0.8 Å is passed over, so the easiest way in may be lower. It lay 2.7 Å from the slab, and at -0.75 eV against the free molecule in rev-vdW-DF2. So no clear barrier over the gas was seen, but the potential may hide one further in. In rev-vdW-DF2 it takes 0.8 eV/Å to hold it there, so it's on a steep slope, and the top lies elsewhere.", "in_rev-vdW-DF2": {"bonded": "Ru to 1 Ru; Cl to 1 Ru (×2); Cl to 2 Ru (×2)", "bonded_on_the_clean_face": "Ru to 3 Ru; Cl to 1 Ru (×2); Cl to 2 Ru (×2)", "bonds_to_the_slab_Å": {"Ru1–Ru(s)": [2.34], "Cl2–Ru(s)": [2.6], "Cl3–Ru(s)": [2.6], "Cl4–Ru(s)": [2.58, 2.58], "Cl5–Ru(s)": [2.59, 2.6]}, "own_bonds_Å": {"Ru1–Cl2": 2.33, "Ru1–Cl3": 2.33, "Ru1–Cl4": 2.37, "Ru1–Cl5": 2.33}, "bader_charge_e": -0.99, "bader_charges_e": {"Ru1": 0.71, "Cl2": -0.44, "Cl3": -0.44, "Cl4": -0.42, "Cl5": -0.39}, "work_function_eV": {"the_layer_alone": 5.26, "with_it": 5.28}, "wavenumbers_cm-1": "53 64 85 133 135 146 147 165 165 170 173 259 286 299 318", "to_the_nearest_spectators_Å": ["Cl2–H(l) 2.51", "Cl3–H(l) 2.51", "Cl3–H(l) 2.58"], "structure_Å": "Ru1 0.00 0.00 2.28; Cl2 -1.17 1.99 2.57; Cl3 1.14 -2.01 2.57; Cl4 2.05 1.18 2.15; Cl5 -2.02 -1.16 2.23; Ru(s) -0.23 -0.14 -0.05; Ru(s) -1.59 2.21 0.02; Ru(s) 1.11 -2.49 0.02; Ru(s) 1.14 2.19 -0.04; Ru(s) 2.47 -0.11 -0.04; Ru(s) -1.63 -2.47 0.02; Ru(s) -2.95 -0.19 0.01; H(l) -1.60 3.91 1.01; H(l) 2.56 -3.34 0.99; H(l) -0.35 -3.37 0.97"}, "notes": ["Each method takes the free molecule at its own lowest spin, with 0 unpaired electrons in rev-vdW-DF2, but 4 in r²SCAN+rVV10. On the surface they all began from rev-vdW-DF2's spin, so one that favours another may bind it too weakly, by up to several tenths of an eV."], "doubts": ["Some of these results are doubtful; see the notes after them."], "notes_on_the_results": {"doubts": ["On PET-MAD 47 of 112 starts of RuCl4* on the clean face broke up, so it may split as it lands. Its state is only the lowest that stayed whole."]}, "run_times": ["a search for a fragment's layers with the learned potential PET-MAD (88 atoms): 776 s on 16 vCPUs (AMD EPYC).", "anneals by molecular dynamics, and relaxations with a learned potential, and not DFT (76 atoms): 118 s on one shared H100.", "relaxations with a learned potential, and not DFT, 2 runs (76 to 81 atoms): 1 s each on one shared H100.", "rev-vdW-DF2 relaxation of a slab in our DFT code, 6 runs (76 to 81 atoms): 24 to 139 s each on 16 vCPUs (AMD EPYC, Intel Xeon).", "rev-vdW-DF2 single point on a slab in our DFT code, with a search for lower electronic states, 6 runs (76 to 81 atoms): 15 to 596 s each on 16 vCPUs (AMD EPYC, Intel Xeon).", "a search for a fragment's poses with the learned potential PET-MAD (69 atoms): 851 s on 16 vCPUs (AMD EPYC).", "a search for a fragment's poses among spectators with the learned potential PET-MAD (81 atoms): 475 s on 16 vCPUs (AMD EPYC).", "r²SCAN+rVV10 single point on a slab in our DFT code, with a search for lower electronic states, 4 runs (76 to 81 atoms): 101 to 249 s each on 16 vCPUs (AMD EPYC, Intel Xeon).", "optB88-vdW single point on a slab in our DFT code, with a search for lower electronic states, 4 runs (76 to 81 atoms): 32 to 58 s each on 16 vCPUs (AMD EPYC).", "RPBE single point on a slab in our DFT code, with a search for lower electronic states, 4 runs (76 to 81 atoms): 26 to 46 s each on 16 vCPUs (AMD EPYC).", "rev-vdW-DF2 force constants of an adsorbate by finite differences in our DFT code (81 atoms): 347 s on 16 vCPUs (AMD EPYC).", "rev-vdW-DF2 relaxation with a molecule's height held in our DFT code, with the learned potential PET-MAD choosing the steps (81 atoms): 173 s on 16 vCPUs (AMD EPYC)."]}